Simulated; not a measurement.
{"formula": "Ga7BN8", "space_group": "Cm", "property": "relaxed structure and formation energy", "method": {"name": "r²SCAN", "program": "dft", "known_error": "On compounds other than oxides and halides in our tests, it missed measured formation enthalpies by 0.06 eV per atom and volumes by 1.6% on average. Its competing phases and elements may have used one too. Put on one zero, their energies agreed within 0.13 meV per atom in nine of ten, but about one magnetic run in fifty ended in another state."}, "notes": ["A learned potential took the relaxation's first steps, and DFT finished it. No distortion of lower symmetry was looked for, except any that an order of spins or orbitals brings, so the crystal may be unstable against one.", "The hull is built from a list of measured and predicted phases of these elements, in the same method. Most of those were relaxed by a learned potential and then loosely by DFT, which in a few left the potential's cell as it was.", "A label such as Ga1 counts that element's sites, in the structure's order.", "The formation energy is relative to α-Ga, α-rhombohedral B and N₂ molecules.", "Our list of phases has no other structure of this formula, so none was compared.", "The gap in r²SCAN is typically 20 to 30% too narrow, by our tests."], "caution": "Some of these results are doubtful; see the notes after them.", "values": {"formation_energy_eV_per_atom": -0.608, "energy_above_hull_meV_per_atom": 136, "cohesive_energy_eV_per_atom": 4.63, "band_gap_eV": 2.54, "density_g_per_cm3": 5.98, "volume_Å3_per_atom": 10.59, "magnetic_order": "none", "dimensions_of_bonding": 3, "is_polar": true, "nearest_neighbours_Å": {"B–N": 1.64, "Ga–N": 1.89}, "neighbours": {"Ga1, Ga2, Ga3 and Ga4": "4 N at 1.89 to 1.98 Å [GaN₄ tetrahedron, angles 105 to 121°]", "Ga5": "4 N at 1.91 to 2.00 Å [GaN₄ tetrahedron, angles 105 to 121°]", "B": "4 N (1 at 1.64, 1 at 1.67 and 2 at 1.70 Å)", "N1 and N4": "4 Ga at 1.89 to 1.93 Å", "N2, N3 and N5": "1 B at 1.64 to 1.70 Å and 3 Ga at 1.95 to 2.00 Å", "N6": "4 Ga (2 at 1.91, 1 at 1.92 and 1 at 1.93 Å)"}, "shortest_distances_of_other_pairs_Å": {"Ga–Ga": 3.04}, "lowest_mixture_of_other_formulas": [{"formula": "GaN", "space_group": "P6_3mc", "share_of_atoms": 0.875, "formation_energy_eV_per_atom": -0.653, "structure_is_from": "the Materials Project"}, {"formula": "BN", "space_group": "P6_3/mmc", "share_of_atoms": 0.125, "formation_energy_eV_per_atom": -1.379, "structure_is_from": "the Materials Project"}], "energy_above_that_mixture_meV_per_atom": 136}, "structure": {"cell": {"a": 10.127, "b": 6.215, "c": 7.377, "beta": 133.1}, "sites": [["Ga", "2a", 0, 0, 0], ["Ga", "2a", 0.0972, 0, 0.6761], ["Ga", "2a", 0.5184, 0, 0.0025], ["Ga", "4b", 0.2661, 0.2506, 0.5136], ["Ga", "4b", 0.3446, 0.2446, 0.1737], ["B", "2a", 0.5934, 0, 0.6744], ["N", "2a", 0.3287, 0, 0.0038], ["N", "2a", 0.4301, 0, 0.6711], ["N", "2a", 0.792, 0, 0.9683], ["N", "2a", 0.9101, 0, 0.6752], ["N", "4b", 0.0777, 0.2775, 0.5267], ["N", "4b", 0.1548, 0.2452, 0.1754]], "relaxed_in": "r²SCAN", "before_relaxation": {"source": "an ordered model of a disordered alloy, made by putting other elements into a structure from the Materials Project or the Crystallography Open Database and relaxing it with the learned potential PET-OMat", "space_group": "Cm", "cell": {"a": 10.225, "b": 6.281, "c": 7.457, "beta": 133.16}, "sites": [["Ga", "2a", 0, 0, 0], ["Ga", "2a", 0.097, 0, 0.6758], ["Ga", "2a", 0.5184, 0, 0.0029], ["Ga", "4b", 0.2659, 0.2505, 0.5136], ["Ga", "4b", 0.3449, 0.2446, 0.174], ["B", "2a", 0.5937, 0, 0.6748], ["N", "2a", 0.3285, 0, 0.0038], ["N", "2a", 0.431, 0, 0.6715], ["N", "2a", 0.7907, 0, 0.9667], ["N", "2a", 0.91, 0, 0.6751], ["N", "4b", 0.0779, 0.2792, 0.5283], ["N", "4b", 0.1546, 0.2452, 0.1757]]}}, "notes_on_the_results": {"notes": ["Through their 4 N, Ga1 and Ga3 each share corners with 11 Ga (Ga–N–Ga 102 to 112°) and 1 B. Through their 4 N, Ga2, Ga4 and Ga5 each share corners with 10 Ga (Ga–N–Ga 102 to 112°) and 2 B. Through its 4 N, B shares corners with 12 Ga.", "No moments survive from a start with parallel spins.", "Whether the band gap is direct is left open, since the calculated cell is nearly 4 copies of a smaller one, whose bands it folds together."]}, "run_times": {"relaxation_and_ground_state": ["The learned potential PET-MAD, first guess at the structure, which DFT may not use (16 atoms): 11 s on 4 vCPUs (AMD EPYC).", "r²SCAN single point (16 atoms, 63 k-points, spin-polarised): 12 s on 4 vCPUs (AMD EPYC).", "r²SCAN single point (16 atoms, 245 k-points): 7 s on 16 vCPUs (AMD EPYC).", "r²SCAN relaxation (16 atoms, 63 k-points, 4 steps): 7 s on 16 vCPUs (AMD EPYC).", "r²SCAN single point with band energies (16 atoms, 63 k-points, bands at 134 k-points): 13 s on 16 vCPUs (AMD EPYC).", "r²SCAN single point with band energies (16 atoms, 63 k-points, bands at 5 k-points): 6 s on 4 vCPUs (AMD EPYC).", "Together these used 9.1 vCPU-minutes."]}}